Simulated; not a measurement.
{"material": "amorphous Zr₄₅Hf₃₆Mg₁₉ oxide", "family": "amorphous high-κ oxides", "design": {"base": "Zr", "second": "Hf", "second_percent": 36, "third": "Mg", "third_percent": 19, "fourth": null, "fourth_percent": 0, "nitrogen": 0}, "nominal_atomic_percent": {"Hf": 12.81, "Mg": 6.76, "O": 64.41, "Zr": 16.01}, "method": "One cell of this glass, which learned potentials quenched from the melt and DFT then relaxed. One cell's values scatter about the glass's. Springs kept the hot anions from pairing. So fast a quench leaves more disorder than a real glass has, and the composition may really crystallise or unmix. VASP then calculated the cells in r²SCAN+rVV10 at one k-point, without spin. A cell counts as relaxed if no force is over 0.15 eV/Å. A learned potential proposes how the ions follow a strain or a field, and directions in which it slides are pinned. That can leave one cell's modulus a fifth too high. The moduli are Voigt's averages, an upper bound. Neighbours are counted within 1.32 times the cation's usual distance to its three nearest anions, and their means are over the cations. The mean bond length averages each kind of bond's median. The formation energy is from the elements' crystals and molecules, whose runs had their own cutoff and k-meshes, with no correction. The electrons' responses are plain r²SCAN's. The spectrum is of independent electrons on a finer mesh, with the empty bands raised by HSE06's shift. Tauc's line is fitted where α is 30,000 to 200,000 per cm, and no gap is given where it ends well below the cells' lowest transitions. The index is at 633 nm, from ε∞ in a finite field, with that spectrum's dispersion.", "check_against_measurements": {"summary": "Against measurements on dense films and bulk glasses of oxides and oxynitrides, this method's mean error, and its root-mean-square error in a change, were: density 1% low and 5% (45 cases); Young's modulus 18% low and 21% (29 cases); index 1% high and 3% (34 cases); dielectric constant κ 3% low and 37% (76 cases); Tauc gap 13% low and 23% (31 cases, and 1 with no value). Over amorphous materials of all sorts, they were 1% high and 2% for 50 bond lengths, and 1% high and 13% for 53 coordination numbers. No formation energy or thermal conductivity was compared.", "properties": {"density": {"bar": "met", "least_change_taken_as_resolved": "12%"}, "Young's modulus": {"bar": "missed, with an error in a change of 21% (23% among films), against a bar of 11% and 64% for predicting no change", "least_change_taken_as_resolved": "26%"}, "refractive index": {"bar": "missed, with an error in a change of 4.1% among films, against a bar of 3.5% and 19% for predicting no change", "least_change_taken_as_resolved": "7%"}, "dielectric constant κ": {"bar": "missed, with an error in a change of 37% (45% among films), against a bar of 15% and 90% for predicting no change", "least_change_taken_as_resolved": "57%"}, "Tauc gap": {"bar": "missed, with an error in a change of 23%, against a bar of 9% and 39% for predicting no change", "least_change_taken_as_resolved": "26%"}, "mean bond length": {"bar": "missed, with an error in a change of 2.7% among films, against a bar of 2% and 22% for predicting no change", "least_change_taken_as_resolved": "4%"}, "mean coordination number": {"bar": "missed, with an error in a change of 13% (15% among films), against a bar of 10% and 69% for predicting no change", "least_change_taken_as_resolved": "17%"}}}, "known_limit": "In the comparison with measurements, five of nine films with much La or Zr had a calculated κ of 1.6 to 1.8 times the measured one, though two of LaLuO₃ had a third too little. So a rise in κ that comes from adding either may not be real.", "atoms_in_the_cell": {"Hf": 13, "Mg": 7, "O": 65, "Zr": 16}, "density_g_per_cm3": 6.817, "youngs_modulus_gpa": 147.069, "mean_coordination": 6.222, "mean_bond_length_angstrom": 2.118, "formation_energy_ev_per_atom": -3.581, "static_dielectric_constant": 23.17, "refractive_index": 2.094, "tauc_gap_ev": 5.305, "bulk_modulus_gpa": 135.78, "shear_modulus_gpa": 55.73, "electronic_dielectric_constant": 4.249, "hse06_gap_between_levels_at_gamma_ev": 5.159, "failures": [], "structure_from_the_learned_potential": {"cubic_cell_side_angstrom": 10.709, "positions_angstrom": {"Hf": [[8.282, 10.616, 2.003], [0.435, 4.465, 2.967], [6.513, 5.475, 6.572], [0.658, 9.734, 5.701], [6.135, 6.353, 2.918], [3.686, 9.564, 6.782], [5.244, 9.229, 0.397], [6.288, 6.18, 10.333], [9.345, 6.446, 0.869], [8.632, 3.18, 4.928], [8.208, 3.295, 8.498], [1.141, 5.128, 6.259], [0.79, 4.521, 10.06]], "Mg": [[1.124, 9.21, 9.002], [3.406, 3.706, 2.526], [8.666, 3.058, 1.145], [0.389, 2.694, 7.665], [8.567, 9.109, 10.304], [2.793, 10.673, 0.681], [6.324, 9.117, 7.945]], "O": [[1.526, 3.119, 6.146], [4.976, 10.704, 7.842], [1.59, 9.941, 2.097], [1.565, 1.562, 1.039], [8.03, 7.197, 10.125], [5.313, 5.822, 4.972], [9.639, 1.266, 1.094], [7.783, 7.177, 6.384], [8.217, 8.974, 8.384], [4.359, 5.957, 10.63], [4.168, 5.694, 2.654], [1.764, 2.681, 9.287], [2.044, 0.1, 9.596], [1.922, 4.686, 1.402], [2.599, 8.602, 5.299], [1.796, 0.298, 4.261], [2.122, 6.08, 9.744], [9.912, 3.042, 9.621], [4.855, 8.11, 3.732], [5.954, 7.566, 1.302], [7.115, 10.286, 6.313], [10.576, 8.241, 4.557], [0.666, 7.216, 0.998], [7.281, 3.411, 10.33], [2.208, 0.266, 6.767], [9.721, 2.824, 3.207], [7.5, 1.334, 8.229], [5.224, 8.256, 6.493], [1.653, 2.828, 3.427], [10.469, 0.968, 8.182], [1.934, 5.361, 4.266], [0.649, 4.611, 8.058], [4.795, 2.58, 1.634], [10.164, 6.124, 9.711], [6.949, 1.965, 4.802], [7.199, 1.736, 1.932], [10.335, 9.875, 10.139], [8.094, 5.297, 8.107], [9.044, 8.527, 1.495], [9.963, 6.328, 2.914], [4.728, 2.791, 9.42], [7.732, 4.955, 4.754], [9.852, 0.244, 5.643], [10.611, 9.026, 7.417], [9.952, 10.35, 3.085], [4.575, 10.648, 4.934], [7.519, 7.548, 3.855], [4.517, 0.385, 10.36], [10.261, 4.694, 4.874], [7.368, 5.512, 1.447], [7.108, 10.242, 0.325], [10.101, 4.486, 1.087], [4.224, 2.614, 4.104], [6.66, 3.481, 6.954], [2.941, 6.06, 6.684], [10.361, 6.543, 6.574], [9.307, 2.916, 6.743], [2.823, 8.461, 8.22], [4.099, 2.157, 6.841], [5.483, 8.094, 9.452], [4.435, 10.56, 2.167], [6.883, 10.285, 3.4], [5.517, 5.792, 8.297], [3.355, 8.582, 0.572], [2.35, 7.659, 2.98]], "Zr": [[0.184, 8.493, 2.522], [3.389, 1.508, 8.761], [0.564, 1.194, 2.683], [5.579, 1.362, 3.256], [2.759, 6.633, 1.126], [3.45, 6.637, 4.623], [0.248, 1.113, 10.152], [5.833, 1.963, 0.099], [3.222, 9.526, 3.413], [9.212, 6.58, 4.84], [9.151, 7.05, 8.129], [6.434, 8.944, 4.893], [2.757, 1.884, 5.274], [6.044, 1.489, 6.674], [8.998, 10.64, 7.411], [3.662, 6.673, 8.633]]}}, "structure_relaxed_by_dft": {"cubic_cell_side_angstrom": 10.672, "positions_angstrom": {"Hf": [[8.267, 10.567, 1.968], [0.449, 4.458, 2.978], [6.517, 5.483, 6.531], [0.657, 9.694, 5.727], [6.141, 6.317, 2.936], [3.658, 9.517, 6.775], [5.243, 9.105, 0.377], [6.35, 5.794, 10.335], [9.326, 6.425, 0.874], [8.597, 3.179, 4.904], [8.193, 3.302, 8.44], [1.156, 5.122, 6.265], [0.799, 4.517, 10.02]], "Mg": [[1.107, 9.098, 9.069], [3.408, 3.677, 2.472], [8.644, 3.102, 1.161], [0.401, 2.662, 7.604], [8.479, 8.997, 10.286], [2.817, 10.644, 0.687], [6.273, 9.126, 7.924]], "O": [[1.536, 3.118, 6.116], [4.928, 0.03, 7.804], [1.598, 9.931, 2.09], [1.578, 1.578, 1.038], [7.917, 7.044, 10.088], [5.311, 5.822, 4.948], [9.616, 1.277, 1.118], [7.765, 7.208, 6.338], [8.153, 8.929, 8.38], [4.408, 5.893, 10.593], [4.157, 5.662, 2.655], [1.721, 2.673, 9.253], [2.013, 0.071, 9.577], [1.928, 4.666, 1.414], [2.574, 8.581, 5.29], [1.76, 0.288, 4.275], [2.163, 6.025, 9.72], [9.788, 3.031, 9.678], [4.849, 8.099, 3.726], [5.96, 7.464, 1.293], [7.08, 10.286, 6.317], [10.534, 8.241, 4.548], [0.687, 7.201, 0.972], [7.1, 3.722, 10.213], [2.201, 0.293, 6.78], [9.67, 2.839, 3.19], [7.405, 1.369, 8.314], [5.203, 8.229, 6.466], [1.65, 2.815, 3.427], [10.399, 0.989, 8.188], [1.91, 5.363, 4.269], [0.563, 4.57, 8.032], [4.796, 2.576, 1.554], [10.15, 6.167, 9.666], [6.917, 1.985, 4.746], [7.184, 1.743, 1.819], [10.241, 9.833, 10.133], [8.158, 5.262, 7.938], [9.003, 8.466, 1.485], [9.981, 6.323, 2.909], [4.685, 2.778, 9.329], [7.713, 4.963, 4.73], [9.804, 0.225, 5.655], [10.557, 9.005, 7.446], [9.912, 10.3, 3.072], [4.534, 10.633, 4.925], [7.517, 7.544, 3.829], [4.503, 0.384, 10.311], [10.226, 4.674, 4.89], [7.416, 5.393, 1.569], [7.068, 10.165, 0.313], [10.101, 4.495, 1.085], [4.219, 2.612, 4.042], [6.646, 3.481, 6.901], [2.963, 6.034, 6.676], [10.368, 6.563, 6.544], [9.261, 2.838, 6.716], [2.766, 8.416, 8.184], [4.08, 2.184, 6.79], [5.328, 8.147, 9.335], [4.429, 10.533, 2.154], [6.873, 10.274, 3.376], [5.574, 5.754, 8.287], [3.328, 8.543, 0.591], [2.338, 7.637, 2.981]], "Zr": [[0.212, 8.459, 2.513], [3.337, 1.467, 8.706], [0.563, 1.188, 2.673], [5.577, 1.376, 3.184], [2.789, 6.587, 1.133], [3.442, 6.618, 4.622], [0.231, 1.104, 10.142], [5.814, 1.934, 10.672], [3.223, 9.5, 3.408], [9.205, 6.576, 4.823], [9.131, 7.05, 8.082], [6.43, 8.928, 4.872], [2.761, 1.88, 5.229], [5.997, 1.519, 6.643], [8.946, 10.606, 7.427], [3.735, 6.679, 8.636]]}}, "run_times": ["melt and quench on the learned potential PET-MAD-S 1.6 (with VASP's single points, to correct its pressure), 6 runs (98 to 101 atoms): 3,524 to 5,427 s each on 4 vCPUs (Intel Xeon).", "r²SCAN+rVV10 relaxation in VASP, 6 runs (98 to 101 atoms): 372 to 812 s each on 16 vCPUs (AMD EPYC, Intel Xeon).", "r²SCAN response to a field in VASP, 4 runs (99 to 101 atoms): 881 to 2,094 s each on 16 vCPUs (AMD EPYC, Intel Xeon).", "r²SCAN+rVV10 force constants in VASP, 4 runs (99 to 101 atoms): 530 to 881 s each on 16 vCPUs (AMD EPYC).", "r²SCAN+rVV10 elastic constants in VASP, 5 runs (98 to 101 atoms): 784 to 1,961 s each on 16 vCPUs (AMD EPYC, Intel Xeon).", "HSE06 levels in VASP, 4 runs (99 to 101 atoms): 182 to 380 s each on 16 vCPUs (AMD EPYC, Intel Xeon).", "r²SCAN optical spectrum in VASP, 4 runs (99 to 101 atoms): 463 to 851 s each on 16 vCPUs (AMD EPYC, Intel Xeon).", "r²SCAN+rVV10 elastic constants in VASP, with no result: 1,221 s on 16 vCPUs (AMD EPYC)."]}